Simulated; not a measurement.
{"formula": "CuZn(OH)3Cl", "space_group": "P2_1/m", "property": "magnetic ordering temperature, exchange couplings and magnons", "method": {"name": "r²SCAN+U+rVV10 (U = 3 eV on Cu) fit to collinear orders' energies, with a classical Monte Carlo", "program": "The DFT code and UppASD 6.0.2", "known_error": "Our tests had too few crystals with such spins to give its error."}, "notes": ["The couplings are from the energies of collinear orders, with the relaxed crystal held. 15 runs were made, in cells of up to 36 atoms. The k-meshes have 24 to 48 points.", "The magnons are from linear spin-wave theory without anisotropy.", "Without a U, this fit gave KCuF₃ five times its measured temperature, so with spins on Cu its temperatures may be far too high.", "The Curie–Weiss temperature is much rougher than an ordering temperature, and can have the wrong sign where couplings compete.", "A coupling's neighbours are the number of such pairs that an atom of its first site has, on average.", "With the same couplings, quantum spins S would have mean-field and Curie–Weiss temperatures (S + 1)/S times as large as these classical ones.", "With a U the couplings and magnons may still be too strong. Classical spins order too low, which can hide that in the temperature.", "The remaining notes are on the crystal's structure and ground state.", "In our tests on ten oxides and oxychlorides of divalent Cu, the gap in r²SCAN with a U missed measured ones by 0.4 eV on average, and was from 1.0 too narrow to 0.4 too wide.", "r²SCAN+U+rVV10 can choose the wrong magnetic order, or give one to a crystal that really has none."], "values": {"neel_temperature_K": 3.6, "mean_field_temperature_K": 5.9, "curie_weiss_temperature_K": 0.85, "model_keeps_the_order": true, "magnon_bandwidth_meV": 4.8, "fastest_magnon_speed_km_per_s": 1.1, "slowest_magnon_speed_km_per_s": 0.24, "mean_spins_with_what_they_induce_μB": {"Cu": 1.0}, "chief_couplings": [{"pair": "Cu–Cu", "distance_Å": 3.17, "neighbours": 2, "spins": "parallel", "J_meV": 0.42}, {"pair": "Cu–Cu", "distance_Å": 5.47, "neighbours": 2, "spins": "opposed", "J_meV": 0.07}, {"pair": "Cu–Cu", "distance_Å": 6.32, "neighbours": 4, "spins": "opposed", "J_meV": -0.2}, {"pair": "Cu–Cu", "distance_Å": 6.47, "neighbours": 4, "spins": "parallel", "J_meV": 0.01}]}, "structure": {"cell": {"a": 5.466, "b": 6.338, "c": 5.64, "beta": 91.39}, "sites": [["Cu", "2a", 0, 0, 0], ["Zn", "2e", 0.4888, 0.25, 0.023], ["O", "2e", 0.1381, 0.25, 0.8446], ["O", "4f", 0.3218, 0.5165, 0.1568], ["H", "2e", 0.0994, 0.25, 0.6759], ["H", "4f", 0.3086, 0.5462, 0.3248], ["Cl", "2e", 0.8031, 0.25, 0.3544]], "relaxed_in": "r²SCAN+U+rVV10 (U = 3 eV on Cu)", "starting_structure": "a calculated one from the Materials Project"}, "ground_state": {"method": "r²SCAN+U+rVV10", "program": "dft", "energy_above_hull_meV_per_atom": 1, "magnetic_order": "antiferromagnetic"}, "notes_on_the_results": {"notes": ["They are fitted to E = −Σ J e·e over pairs of unit vectors, so a positive J favours parallel spins. There are 6 couplings, out to 6.5 Å, which take in those of longer bonds. Of the couplings, 2 are too small to tell from none, and taken as none. The fit misses the energies by 0.02 meV per spin, where those energies span 1.7 meV per spin.", "All of one atom's couplings add up to: Cu +1.52 meV. In such a sum each counts as positive where it favours this order. In the model, parallel spins lie 0.65 meV per spin above this order, with the structure held.", "In the model this order is stable against every small turn, so no spiral, canting or other order lies lower."]}, "run_times": {"this_property": ["r²SCAN+U+rVV10 single point, 14 runs (spin-polarised): from 8 s to 18 s (both of those: 36 atoms, 24 k-points) on 16 vCPUs (AMD EPYC), summing to 2.8 min.", "r²SCAN+U+rVV10 single point (18 atoms, 48 k-points, spin-polarised): 21 s on 4 vCPUs (AMD EPYC).", "UppASD, classical Heisenberg Monte Carlo temperature scan with the model's ground state and spin waves (4 spins and 24 couplings per cell, supercells of some thousands of spins): 31 s on 16 vCPUs (AMD EPYC).", "Together these used 55 vCPU-minutes."]}}